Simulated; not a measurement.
{"formula": "Sr2Ru2GeN", "space_group": "Immm", "property": "plasma frequency and Fermi velocity", "method": {"name": "r²SCAN", "program": "The DFT code and BoltzTraP2 26.3.1", "known_error": "In our tests on 28 metals, its plasma frequencies missed the measured ones by 13% in the median and were mostly too high, most of all in the magnets Fe and FeSn, at 1.7 and 2.6 times the measured."}, "notes": ["BoltzTraP2 interpolated the bands from 16430 irreducible k-points. The sums over the Fermi surface are at 300 K, without spin–orbit coupling. The plasma frequency is Drude's, unscreened. All electrons are taken to have one mean free path λ, which isn't calculated. Correlations that make electrons heavier are left out."], "structure": {"cell": {"a": 3.991, "b": 6.6, "c": 9.573}, "sites": [["Sr", "4i", 0, 0, 0.3076], ["Ru", "4g", 0, 0.2163, 0], ["Ge", "2b", 0, 0.5, 0.5], ["N", "2d", 0.5, 0, 0.5]], "relaxed_in": "r²SCAN", "starting_structure": "a calculated one, made by putting other elements into a structure from the Materials Project or the Crystallography Open Database and relaxing it with the learned potential PET-OMat"}, "values": {"plasma_frequency_eV": 4.25, "rms_fermi_velocity_1e5_m_per_s": 5.54, "resistivity_times_mean_free_path_1e-16_ohm_m2": 16.8, "lowest_plasma_frequency_eV": 0.56, "highest_plasma_frequency_eV": 5.81, "resistivity_times_mean_free_path_along_best_axis_1e-16_ohm_m2": 9.46, "resistivity_times_mean_free_path_along_worst_axis_1e-16_ohm_m2": 605}, "ground_state": {"method": "r²SCAN", "program": "dft", "energy_above_hull_meV_per_atom": 39, "magnetic_order": "none"}, "notes_on_the_results": {"notes": ["The plasma frequency is 5.81 eV along b, 4.48 along a and 0.56 along c, with a root mean square of 4.25. On their own k-mesh, these sums have 0.47 states per eV and atom at the Fermi level.", "The resistivity times λ is 9.46 × 10⁻¹⁶ Ω m² along b, 14.1 along a and 605 along c, with a harmonic mean of 16.8."]}, "run_times": {"this_property": ["r²SCAN single point with band energies (6 atoms, 320 k-points, bands at 102 k-points): 15 s on 4 vCPUs (AMD EPYC).", "r²SCAN single point with band energies, 18 runs (6 atoms, 320 k-points): from 8 s (bands at 320 k-points) to 25 s (bands at 2,347 k-points) on 16 vCPUs (AMD EPYC), summing to 4.9 min.", "BoltzTraP2, band interpolation and Boltzmann transport, 4 runs (6 atoms): from 8 s (3 bands, 102 irreducible k-points) to 35 s (4 bands, 1,976 irreducible k-points) on 4 vCPUs (AMD EPYC), summing to 62 s.", "BoltzTraP2, band interpolation and Boltzmann transport, 2 runs (6 atoms, 4 bands): 84 s (5,503 irreducible k-points) and 19 min (16,430 irreducible k-points) on 32 vCPUs.", "Together these used 12 vCPU-hours."]}}